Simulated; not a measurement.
{"formula": "Tl4InSbCl12", "space_group": "P4/mmm", "property": "relaxed structure and formation energy", "method": {"name": "r²SCAN+rVV10", "program": "our DFT code"}, "notes": ["A learned potential took the relaxation's first steps, and DFT finished it. No distortion of lower symmetry was looked for, except any that an order of spins or orbitals brings, so the crystal may be unstable against one.", "The values with spin–orbit coupling rest on a further run, with no atom moved. All the others leave it out. In our tests on six compounds, our DFT code and VASP differed by 0.01 eV per atom on average in the coupling's effect on the formation energy.", "The hull is built from a list of measured and predicted phases of these elements, in the same method. Most of those were relaxed by a learned potential and then loosely by DFT, which in a few left the potential's cell as it was.", "Without spin–orbit coupling, which lowers free atoms of Tl, Pb, Bi and Po, the cohesive energy is too high.", "A label such as Cl1 counts that element's sites, in the structure's order.", "The formation energy is relative to hcp Tl, fcc In, rhombohedral Sb and Cl₂ molecules.", "Our list of phases has no other structure of this formula, so none was compared.", "Without spin–orbit coupling, the gap in r²SCAN+rVV10 of a halide of Tl or Pb is typically about 10% too narrow."], "caution": "Some of these results are doubtful; see the notes after them.", "structure": {"cell": {"a": 6.998, "c": 9.907}, "sites": [["Tl", "4i", 0, 0.5, 0.2191], ["In", "1a", 0, 0, 0], ["Sb", "1d", 0.5, 0.5, 0.5], ["Cl", "2g", 0, 0, 0.2524], ["Cl", "2h", 0.5, 0.5, 0.2581], ["Cl", "4j", 0.254, 0.254, 0], ["Cl", "4k", 0.259, 0.259, 0.5]], "relaxed_in": "r²SCAN+rVV10", "before_relaxation": {"source": "a guess, made by putting other elements into another crystal's structure, and relaxing or resizing it with learned potentials", "space_group": "P4/mmm", "cell": {"a": 7.115, "c": 10.093}, "sites": [["Tl", "4i", 0, 0.5, 0.2157], ["In", "1a", 0, 0, 0], ["Sb", "1d", 0.5, 0.5, 0.5], ["Cl", "2g", 0, 0, 0.2478], ["Cl", "2h", 0.5, 0.5, 0.2624], ["Cl", "4j", 0.2511, 0.2511, 0], ["Cl", "4k", 0.2627, 0.2627, 0.5]]}}, "values": {"formation_energy_eV_per_atom": -1.24, "energy_above_hull_meV_per_atom": 0, "cohesive_energy_eV_per_atom": 2.94, "band_gap_eV": 1.7, "density_g_per_cm3": 5.06, "volume_Å3_per_atom": 26.95, "magnetic_order": "none", "formation_energy_with_spin_orbit_eV_per_atom": -1.195, "band_gap_with_spin_orbit_eV": 1.69, "dimensions_of_bonding": 3, "is_polar": false, "nearest_neighbours_Å": {"Sb–Cl": 2.39, "In–Cl": 2.5, "Tl–Cl": 3.29}, "neighbours": {"Tl": "12 Cl at 3.29 to 3.73 Å [TlCl₁₂ cuboctahedron]", "In": "6 Cl (2 at 2.50 and 4 at 2.51 Å) [InCl₆ octahedron]", "Sb": "6 Cl (4 at 2.39 and 2 at 2.40 Å) [SbCl₆ octahedron]", "Cl1 and Cl3": "1 In at 2.50 to 2.51 Å and 4 Tl at 3.29 to 3.51 Å", "Cl2 and Cl4": "1 Sb at 2.39 to 2.40 Å and 4 Tl at 3.52 to 3.73 Å"}, "lowest_mixture_of_other_formulas": [{"formula": "Tl3InCl6", "space_group": "P4_2/m", "share_of_atoms": 0.556, "formation_energy_eV_per_atom": -1.358, "structure_is_by_analogy": true}, {"formula": "TlSbCl6", "space_group": "C2/c", "share_of_atoms": 0.444, "formation_energy_eV_per_atom": -1.065, "structure_is_from": "the Materials Project"}], "energy_above_that_mixture_meV_per_atom": -12}, "notes_on_the_results": {"notes": ["Through its 12 Cl, Tl shares faces with 6 Tl, 2 In and 2 Sb, and corners with 12 Tl. Through its 6 Cl, In shares faces with 8 Tl. Through its 6 Cl, Sb shares faces with 8 Tl.", "The relaxed crystal is itself among the listed phases, one built by analogy with a form of Rb₄InSbCl₁₂.", "No moments survive from a start with parallel spins.", "Whether the band gap is direct is left open, since the calculated cell is nearly 2 copies of a smaller one, whose bands it folds together."], "on_the_method": {"known_error": "On compounds with a large volume per atom in our tests, it missed measured formation enthalpies by 0.06 eV per atom and volumes by 1.7% on average. Its competing phases and elements may have used any of our builds. Put on one zero, their energies agreed within 0.13 meV per atom in nine of ten, but about one magnetic run in fifty ended in another state."}}, "run_times": {"relaxation_and_ground_state": ["The learned potential PET-MAD, first guess at the structure, which DFT may not use (18 atoms): 7 s on 4 vCPUs (AMD EPYC).", "Our DFT code, r²SCAN+rVV10 single point, 2 runs (18 atoms): 17 s (18 k-points) and 35 s (36 k-points, spin-polarised) on 4 vCPUs (Intel Xeon).", "Our DFT code, r²SCAN+rVV10 relaxation, 2 runs (18 atoms): 5 s (96 k-points, 2 steps) and 16 s (36 k-points, 6 steps) on 16 vCPUs.", "Our DFT code, r²SCAN+rVV10 single point with band energies (18 atoms, 36 k-points, bands at 33 k-points): 11 s on 16 vCPUs (Intel Xeon).", "Our DFT code, r²SCAN+rVV10 single point with band energies (18 atoms, 36 k-points, bands at 6 k-points): 10 s on 4 vCPUs (Intel Xeon).", "Our DFT code, r²SCAN+rVV10+SOC single point with band energies (18 atoms, 18 k-points, bands at 10 k-points): 9 s on 16 vCPUs (AMD EPYC).", "Together these used 16 vCPU-minutes."]}}